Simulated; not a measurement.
{"series": "Ions by the loss of O from SeO2Clₙ, in the gas", "what_changes": "the number of Cl ligands, n", "about": "These values are gathered from the members' own records, and the series may have further members that aren't given here. A pair of members is compared in the methods that have both. The methods disagree on it if two put it in opposite orders, each by more than any stated margin, and it's otherwise too close to tell if one is within that margin. Signs are counted likewise. A percentage is null where the mean size is within the margin. Agreement between methods doesn't show that they're right.", "quantities": [{"quantity": "the threshold at 0 K of dissociative attachment, with the electron on what is lost, in eV", "methods_and_checks": ["A threshold is the least energy that an electron has to bring for the parts at rest, with no barrier or resonance calculated, and a negative one means that the step gives out energy. Single points in PySCF, in a triple-zeta basis with diffuse functions (quadruple zeta for CCSD(T)), on ωB97X-D3(BJ) structures, with a shared spin–orbit shift and, unless the value is vertical, zero-point energy. A member may never have been made. Each ion has the lowest form that any start reached. Other isomers weren't searched for, and may lie lower. Thresholds of attachment aren't checked against measurements."], "members": [{"member": "e⁻ + SeO2 → SeO + O⁻", "ωB97M-V": 2.5, "PBE0-D3(BJ)": 2.53, "r²SCAN-D4": 2.61, "B2GP-PLYP-D3(BJ)": 2.71, "CCSD(T)": 2.83}, {"member": "e⁻ + SeO2Cl → SeOCl + O⁻", "ωB97M-V": 0.82, "PBE0-D3(BJ)": 1.02, "r²SCAN-D4": 1.16, "B2GP-PLYP-D3(BJ)": 0.99, "CCSD(T)": 1.05}, {"member": "e⁻ + SeO2Cl2 → SeOCl2 + O⁻", "ωB97M-V": 0.66, "PBE0-D3(BJ)": 0.79, "r²SCAN-D4": 0.81, "B2GP-PLYP-D3(BJ)": 0.76, "CCSD(T)": 0.9}], "agreement": {"margin": 0.05, "all methods": {"on_each_member's_sign": {"agree": 3, "disagree": 0}, "on_each_pair's_order": {"agree": 3, "disagree": 0}}, "PBE0-D3(BJ) against ωB97M-V": {"on_each_member's_sign": {"agree": 3, "disagree": 0}, "on_each_pair's_order": {"agree": 3, "disagree": 0}, "mean_difference": 0.12, "mean_absolute_difference_as_percent_of_the_mean_size": 9.0, "mean_absolute_difference_in_changes_between_members_as_percent_of_their_mean_size": 9.2}, "r²SCAN-D4 against ωB97M-V": {"on_each_member's_sign": {"agree": 3, "disagree": 0}, "on_each_pair's_order": {"agree": 3, "disagree": 0}, "mean_difference": 0.2, "mean_absolute_difference_as_percent_of_the_mean_size": 15.1, "mean_absolute_difference_in_changes_between_members_as_percent_of_their_mean_size": 12.5}, "B2GP-PLYP-D3(BJ) against ωB97M-V": {"on_each_member's_sign": {"agree": 3, "disagree": 0}, "on_each_pair's_order": {"agree": 3, "disagree": 0}, "mean_difference": 0.16, "mean_absolute_difference_as_percent_of_the_mean_size": 12.1, "mean_absolute_difference_in_changes_between_members_as_percent_of_their_mean_size": 6.0}, "CCSD(T) against ωB97M-V": {"on_each_member's_sign": {"agree": 3, "disagree": 0}, "on_each_pair's_order": {"agree": 3, "disagree": 0}, "mean_difference": 0.267, "mean_absolute_difference_as_percent_of_the_mean_size": 20.1, "mean_absolute_difference_in_changes_between_members_as_percent_of_their_mean_size": 5.4}}}, {"quantity": "the threshold at 0 K of dissociative ionisation, in eV", "methods_and_checks": ["A threshold is the least energy that an electron has to bring for the parts at rest, with no barrier or resonance calculated, and a negative one means that the step gives out energy. Single points in PySCF, in a triple-zeta basis with diffuse functions (quadruple zeta for CCSD(T)), on ωB97X-D3(BJ) structures, with a shared spin–orbit shift and, unless the value is vertical, zero-point energy. A member may never have been made. Each ion has the lowest form that any start reached. Other isomers weren't searched for, and may lie lower. The check that follows covers only the members that are marked as within it. On 16 measured thresholds of dissociative ionisation (of halomethanes, three hydrides and three carbonyls), ωB97M-V is off by a mean of 0.25 eV (2.1%), which passes the limit of 3% that was set beforehand, as do its trends."], "members": [{"member": "e⁻ + SeO2 → SeO⁺ + O + 2 e⁻", "ωB97M-V": 13.96, "PBE0-D3(BJ)": 14.04, "r²SCAN-D4": 14.28, "B2GP-PLYP-D3(BJ)": 13.96, "CCSD(T)": 14.08}, {"member": "e⁻ + SeO2Cl → SeOCl⁺ + O + 2 e⁻", "ωB97M-V": 11.85, "PBE0-D3(BJ)": 12.02, "r²SCAN-D4": 12.22, "B2GP-PLYP-D3(BJ)": 11.78, "CCSD(T)": 11.85}, {"member": "e⁻ + SeO2Cl2 → SeOCl2⁺ + O + 2 e⁻", "ωB97M-V": 12.86, "PBE0-D3(BJ)": 12.87, "r²SCAN-D4": 13.06, "B2GP-PLYP-D3(BJ)": 13.1, "CCSD(T)": 13.21}], "agreement": {"margin": 0.05, "all methods": {"on_each_member's_sign": {"agree": 3, "disagree": 0}, "on_each_pair's_order": {"agree": 3, "disagree": 0}}, "PBE0-D3(BJ) against ωB97M-V": {"on_each_member's_sign": {"agree": 3, "disagree": 0}, "on_each_pair's_order": {"agree": 3, "disagree": 0}, "mean_difference": 0.0867, "mean_absolute_difference_as_percent_of_the_mean_size": 0.7, "mean_absolute_difference_in_changes_between_members_as_percent_of_their_mean_size": 7.6}, "r²SCAN-D4 against ωB97M-V": {"on_each_member's_sign": {"agree": 3, "disagree": 0}, "on_each_pair's_order": {"agree": 3, "disagree": 0}, "mean_difference": 0.297, "mean_absolute_difference_as_percent_of_the_mean_size": 2.3, "mean_absolute_difference_in_changes_between_members_as_percent_of_their_mean_size": 8.1}, "B2GP-PLYP-D3(BJ) against ωB97M-V": {"on_each_member's_sign": {"agree": 3, "disagree": 0}, "on_each_pair's_order": {"agree": 3, "disagree": 0}, "mean_difference": 0.0567, "mean_absolute_difference_as_percent_of_the_mean_size": 0.8, "mean_absolute_difference_in_changes_between_members_as_percent_of_their_mean_size": 14.7}, "CCSD(T) against ωB97M-V": {"on_each_member's_sign": {"agree": 3, "disagree": 0}, "on_each_pair's_order": {"agree": 3, "disagree": 0}, "mean_difference": 0.157, "mean_absolute_difference_as_percent_of_the_mean_size": 1.2, "mean_absolute_difference_in_changes_between_members_as_percent_of_their_mean_size": 16.6}}}, {"quantity": "the threshold at 0 K of dissociative attachment, with the electron on what remains, in eV", "methods_and_checks": ["A threshold is the least energy that an electron has to bring for the parts at rest, with no barrier or resonance calculated, and a negative one means that the step gives out energy. Single points in PySCF, in a triple-zeta basis with diffuse functions (quadruple zeta for CCSD(T)), on ωB97X-D3(BJ) structures, with a shared spin–orbit shift and, unless the value is vertical, zero-point energy. A member may never have been made. Each ion has the lowest form that any start reached. Other isomers weren't searched for, and may lie lower. Thresholds of attachment aren't checked against measurements."], "members": [{"member": "e⁻ + SeO2 → SeO⁻ + O", "ωB97M-V": 2.53, "PBE0-D3(BJ)": 2.5, "r²SCAN-D4": 2.77, "B2GP-PLYP-D3(BJ)": 2.77, "CCSD(T)": 2.8}, {"member": "e⁻ + SeO2Cl → SeOCl⁻ + O", "note": "The singlet of SeOCl⁻ lies too close to its triplet to be sure of its spin.", "ωB97M-V": 0.16, "PBE0-D3(BJ)": 0.34, "r²SCAN-D4": 0.57, "B2GP-PLYP-D3(BJ)": 0.17, "CCSD(T)": 0.34}, {"member": "e⁻ + SeO2Cl2 → SeOCl2⁻ + O", "ωB97M-V": -0.72, "PBE0-D3(BJ)": -0.7, "r²SCAN-D4": -0.6, "B2GP-PLYP-D3(BJ)": -0.69, "CCSD(T)": -0.43}], "agreement": {"margin": 0.05, "all methods": {"on_each_member's_sign": {"agree": 3, "disagree": 0}, "on_each_pair's_order": {"agree": 3, "disagree": 0}}, "PBE0-D3(BJ) against ωB97M-V": {"on_each_member's_sign": {"agree": 3, "disagree": 0}, "on_each_pair's_order": {"agree": 3, "disagree": 0}, "mean_difference": 0.0567, "mean_absolute_difference_as_percent_of_the_mean_size": 6.7, "mean_absolute_difference_in_changes_between_members_as_percent_of_their_mean_size": 6.5}, "r²SCAN-D4 against ωB97M-V": {"on_each_member's_sign": {"agree": 3, "disagree": 0}, "on_each_pair's_order": {"agree": 3, "disagree": 0}, "mean_difference": 0.257, "mean_absolute_difference_as_percent_of_the_mean_size": 22.6, "mean_absolute_difference_in_changes_between_members_as_percent_of_their_mean_size": 8.9}, "B2GP-PLYP-D3(BJ) against ωB97M-V": {"on_each_member's_sign": {"agree": 3, "disagree": 0}, "on_each_pair's_order": {"agree": 3, "disagree": 0}, "mean_difference": 0.0933, "mean_absolute_difference_as_percent_of_the_mean_size": 8.2, "mean_absolute_difference_in_changes_between_members_as_percent_of_their_mean_size": 7.1}, "CCSD(T) against ωB97M-V": {"on_each_member's_sign": {"agree": 3, "disagree": 0}, "on_each_pair's_order": {"agree": 3, "disagree": 0}, "mean_difference": 0.247, "mean_absolute_difference_as_percent_of_the_mean_size": 21.7, "mean_absolute_difference_in_changes_between_members_as_percent_of_their_mean_size": 3.4}}}]}